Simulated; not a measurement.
{"formula": "BaCa3Al8", "space_group": "R3m", "property": "Bader charges", "method": {"name": "r²SCAN, with Bader's analysis of the density", "program": "our DFT code", "known_error": "In our tests on over 100 crystals, our DFT code's and VASP's mean charges of an element differed by 0.01 e in the median, and by about 0.3 e at most, in perchlorates, where our DFT code's match a calculation with all the electrons."}, "notes": ["A Bader charge is not an oxidation state: in a salt it's usually smaller, and in an alloy it also counts how the atoms share the space.", "Our own script averages the atoms' charges, and gives any maximum of the density on a bond between two like atoms of a non-metal or metalloid to those atoms.", "Electrons between the atoms, as in an electride, count as an atom's unless the density has a maximum there."], "structure": {"cell": {"a": 5.743, "c": 28.19}, "sites": [["Ba", "3a", 0, 0, 0], ["Ca", "3a", 0, 0, 0.1258], ["Ca", "3a", 0, 0, 0.5005], ["Ca", "3a", 0, 0, 0.6242], ["Al", "3a", 0, 0, 0.3127], ["Al", "3a", 0, 0, 0.8125], ["Al", "9b", 0.1658, 0.8342, 0.3988], ["Al", "9b", 0.1673, 0.8327, 0.8936]], "relaxed_in": "r²SCAN", "starting_structure": "a calculated one from the Alexandria database"}, "values": {"mean_charges_e": {"Ba": 0.89, "Ca": 1.28, "Al": -0.59}, "mean_basin_volumes_Å3": {"Ba": 25.7, "Ca": 14.9, "Al": 24.7}}, "ground_state": {"method": "r²SCAN", "program": "our DFT code", "energy_above_hull_meV_per_atom": 45, "magnetic_order": "none"}, "run_times": {"this_property": ["Our DFT code, r²SCAN single point with Bader charges (12 atoms, 392 k-points): 27 s on 4 vCPUs (AMD EPYC)."]}}